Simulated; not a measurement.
{"formula": "HfTe2", "space_group": "P-3m1", "property": "relaxed structure and ground state", "method": {"name": "PBEsol", "program": "dft", "in_general": "The crystal is relaxed with density functional theory in a plane-wave PAW code, using PBEsol, a GGA functional, with spin. DFT starts from a learned potential's guess (PET-MAD or PET-OMat) where that lies near the starting structure, and from the starting structure too where the guess goes far. A few collinear magnetic orders are tried wherever a moment survives, and the relaxation keeps the starting symmetry unless such an order lowers it. All this is at 0 K, for perfectly ordered crystals, without zero-point energy, spin–orbit coupling, a Hubbard U or long-range dispersion forces."}, "values": {"volume_Å3_per_atom": 28.79, "density_g_per_cm3": 8.34, "formation_energy_eV_per_atom": -0.811, "band_gap_eV": 0.0, "magnetic_order": "none"}, "structure": {"cell": {"a": 3.877, "c": 6.635}, "sites": [["Hf", "1a", 0, 0, 0], ["Te", "2d", "1/3", "2/3", 0.2687]], "relaxed_in": "PBEsol", "starting_structure": "a calculated one from the Materials Project", "before_relaxation": {"space_group": "P-3m1", "cell": {"a": 3.992, "c": 7.032}, "sites": [["Hf", "1a", 0, 0, 0], ["Te", "2d", "1/3", "2/3", 0.2473]]}}, "notes_on_the_results": {"notes": ["Relaxed HfTe₂: space group P-3m1, 3 atoms in the primitive cell, 28.79 Å³ per atom, 8.34 g/cm³", "Neighbours: Hf has 6 Te at 2.86 Å [HfTe₆ octahedron, angles 85 to 95°]. Te has 3 Hf at 2.86 Å. The shortest Hf–Hf distance is 3.88 Å.", "The strongest bonds, judged by their lengths, form layers, and the shortest contact between those is Te–Te at 3.80 Å.", "Formation energy: −0.811 eV per atom, from hcp Hf (space group P6_3/mmc) and trigonal Te (space group P3_121).", "Magnetism: no moments. No lower state came from starting with parallel spins.", "Band gap (PBEsol): none, so it is a metal. The density of states at the Fermi level, averaged over about 0.1 eV, is 0.31 per eV per atom."]}, "run_times": {"this_calculation": ["PBEsol single point, 4 runs (3 atoms): from 4 s to 7 s (both of those: 450 k-points, spin-polarised, light settings) on 4 vCPUs (AMD EPYC), summing to 21 s.", "PBEsol relaxation, 2 runs (3 atoms, 450 k-points): 5 s (2 steps) and 9 s (8 steps) on 4 vCPUs (AMD EPYC).", "PBEsol relaxation (3 atoms, 2,890 k-points, 6 steps): 12 s on 16 vCPUs (AMD EPYC).", "PBEsol single point with band energies (3 atoms, 600 k-points, bands at 320 k-points): 7 s on 4 vCPUs (AMD EPYC).", "Together these used 6.0 vCPU-minutes."]}}